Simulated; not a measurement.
{"capacitor": "A film of wurtzite AlN (0001), 8 cation planes thick, at the polar bulk's lattice, between Pt(111) electrodes, with 1/3 H added for each outermost cation at the top face", "model": "It's a periodic stack at 0 K, which starts as one domain with abrupt, coherent interfaces, though the search may move their outermost anions. One slab of the electrode joins the film's top to the next image's bottom, which shorts the capacitor. The cell's area is 25.0 Å², each plane has 3 of the film's cations, and the electrodes are strained onto it. Unless a change is named, the film starts stoichiometric, in whole bilayers. Polarisation is counted from the flat, layered form's, so it points to the metal-polar face.", "method": "Plane-wave PAW DFT in VASP 6.6.1 at 520 eV, with 6 irreducible k-points, Gaussian smearing of 0.15 eV and no spin. For each face the learned potential PET-MAD proposed structures, from a basin-hopping search of the registry and the outermost atoms' places, at one orientation of the electrode. Where it found several low ones, they were ranked by three DFT steps each, in a film of 6 cation planes whose middle was held as in the bulk. The whole stack's atoms and its third cell vector were then relaxed in r²SCAN+rVV10, with PET-MAD proposing the steps. Every other method is a single point on that structure. A barrier is the distance from the Fermi level to the film's band edge, extrapolated to its outermost cations along the straight line of the electrostatic potential at its middle's atoms, whose slope is the field. In a polar (001) fluorite that line is fitted with a tail from each face, which falls to 31% a plane, so its field is the one that the middle would have without the faces' distortions. r²SCAN+rVV10's edges are those of a crystal that repeats the film's middle, on a Γ-centred mesh and without spin–orbit coupling. Each other method's edges are those, moved by its difference from r²SCAN+rVV10 in the bulk. r²SCAN+rVV10, PBEsol, LDA and RPBE, whose gaps are too small, are each self-consistent in the whole stack, as is TASK, whose gap is wider. The values with HSE06's edges keep r²SCAN+rVV10's potential and Fermi level in the stack. The polarisation is the Berry phase of the crystal that repeats the middle, and the displacement field adds the electrons' response to the film's field, by PBEsol's optical permittivity. A layer's offset is null where it lacks a fifth or more of the bulk's anions. A contact is a pair within 1.2 times the sum of its covalent radii, and isn't a bond where anions lie between two metals.", "known_errors": "These ideal interfaces miss our marks against measured ones, which are rough, oxidised and full of defects. Our 52 barriers with HSE06's edges are a mean of 0.6 eV (28%) off, counting three that we couldn't calculate as wholly wrong, and their changes between electrodes 0.47 eV (94%), with 71% of signs right. In GaN the Fermi level always came out too near the valence band, by up to 1.2 eV. In our own tests, HSE06 in the whole stack differed from its edges alone by a mean of 0.15 eV, and by up to 0.7 (25%). An electrode twice as thick moved two stacks' barriers by up to 0.07 eV (3%), and Quantum ESPRESSO matched VASP's PBEsol barriers to a mean of 0.01 eV (under 1%). The barriers' changes on switching also miss our mark. Eight are a mean of 0.7 eV (130%) from measured ones, which is worse than guessing no change. SrRuO₃'s screening length on BaTiO₃ is 2.1 and 3.4 times two measured ones. An electrode twice as thick moved two stacks' changes by 0.05 eV (14 and 10%). The four built-in voltages that we checked against measurements were a mean of 1.3 V (about 190%) off, and two had the wrong sign. These energies have no measured values to be checked against. Faces of nearly the same energy can have very different barriers, and the search can miss a lower one. Between HfO₂, Hf₀.₅Zr₀.₅O₂ and ZrO₂ on one electrode, beyond the usual shift between those films, 30% of the barriers differed by over 0.25 eV (14% of their mean), and the worst by 2.5 eV, which can reverse the change on switching. So such a difference may come from the face that was found, and not from the film or electrode.", "numerical_checks": {"polarised_upwards": "The relaxation took 5 DFT points, and left a largest force of 0.022 eV/Å. A single point with spin ended with no moment over 0.05 µB. A finer k-mesh moves PBEsol's barriers by up to 0.014 eV (0.3% of its gap), and the voltage across the film from -0.125 to -0.142 V (by 13%).", "polarised_downwards": "The relaxation took 8 DFT points, and left a largest force of 0.020 eV/Å. A single point with spin ended with no moment over 0.05 µB. A finer k-mesh moves PBEsol's barriers by up to 0.024 eV (0.6% of its gap), and the voltage across the film from -0.083 to -0.087 V (by 5%)."}, "doubts": ["Some of these results are doubtful; see the notes after them."], "the_film's_bulk": {"lattice": "stress-free", "atoms_in_its_cell": 4, "that_cell's_r²SCAN+rVV10_edges_A": [3.101, 3.101, 4.968], "angles_deg": [90.0, 90.0, 120.0], "gaps_eV": {"r²SCAN+rVV10": 4.93, "PBEsol": 4.22, "LDA": 4.32, "RPBE": 4.34, "TASK": 6.01, "HSE06": 5.67}, "the_polar_phase's_r²SCAN+rVV10_polarisation_across_the_film_uC_per_cm2": 135.2, "its_PBEsol_optical_permittivity": 4.7}, "the_electrodes": {"crystal": "fcc Pt", "face": "Pt(111)", "r²SCAN+rVV10_bulk_a_b_c_A": [3.935, 3.935, 3.935], "principal_strains_to_fit_the_film_percent": [-3.5, -3.5], "atomic_planes": 5, "atoms_in_its_first_plane": {"Pt": 4}}, "on_switching": {"about": "Each polarity has its own lowest interfaces, so these include any change in their bonding or registry, which a real electrode may not follow. The effective screening length is ε₀ times the barrier's change over the displacement field's, and is negative where that bonding outweighs the imperfect screening.", "the_bottom_electrode": {"electron_barrier_with_the_polarisation_pointing_away_less_towards_it_eV": {"r²SCAN+rVV10": 0.01, "PBEsol": 0.03, "LDA": 0.05, "RPBE": 0.02, "TASK": 0.01, "the_methods_agree_in_sign": "too close to tell", "PBEsol_on_a_finer_k-mesh": 0.0}, "r²SCAN+rVV10_effective_screening_length_A": 0.0}, "the_top_electrode": {"electron_barrier_with_the_polarisation_pointing_away_less_towards_it_eV": {"r²SCAN+rVV10": -0.02, "PBEsol": 0.02, "LDA": 0.05, "RPBE": -0.01, "TASK": -0.05, "the_methods_agree_in_sign": "too close to tell", "PBEsol_on_a_finer_k-mesh": 0.05}, "r²SCAN+rVV10_effective_screening_length_A": -0.001}, "built-in_voltage_as_the_top's_electron_barrier_less_the_bottom's_interpolated_to_no_displacement_field_V": {"r²SCAN+rVV10": -0.13, "PBEsol": -0.1, "LDA": -0.1, "RPBE": -0.11, "TASK": -0.14, "the_methods_agree_in_sign": "yes"}, "mean_of_the_two_electron_barriers_upwards_less_downwards_eV": {"r²SCAN+rVV10": 0.01, "PBEsol": 0.0, "LDA": 0.0, "RPBE": 0.01, "TASK": 0.03, "the_methods_agree_in_sign": "too close to tell"}, "energy_polarised_upwards_less_downwards_J_per_m2": {"r²SCAN+rVV10": 0.59, "PBEsol": 0.5, "LDA": 0.43, "RPBE": 0.82, "the_methods_agree_in_sign": "yes", "PBEsol_on_a_finer_k-mesh": 0.48}, "r²SCAN+rVV10_voltage_on_the_top_electrode_that_would_make_both_equally_stable_to_first_order_V": -0.22}, "what_the_change_does": {"about": "These are against the same capacitor with no change. The changed face was searched afresh, so they include any change in its reconstruction or registry, which can outweigh a small change's own effect. The H comes from H₂ at 0 K, with no zero-point energy or correction of the molecule's binding.", "without_the_change": "It stays polar, with 100% of the bulk's polarisation across its middle.", "polarised_upwards": {"outcome": "It stays polar, with 100% of the bulk's polarisation across its middle.", "shift_of_the_top's_electron_barrier_eV": {"r²SCAN+rVV10": -0.09, "PBEsol": -0.09, "LDA": -0.09, "RPBE": -0.08, "TASK": -0.11, "the_methods_agree_in_sign": "yes"}, "energy_of_the_change_eV_for_each_atom_added": {"r²SCAN+rVV10": 0.22, "PBEsol": 0.05, "LDA": -0.12, "RPBE": 0.47, "the_methods_agree_in_sign": "no", "PBEsol_on_a_finer_k-mesh": 0.06}}, "polarised_downwards": {"outcome": "It stays polar, with 100% of the bulk's polarisation across its middle.", "shift_of_the_top's_electron_barrier_eV": {"r²SCAN+rVV10": -0.13, "PBEsol": -0.1, "LDA": -0.09, "RPBE": -0.11, "TASK": -0.15, "the_methods_agree_in_sign": "yes"}, "energy_of_the_change_eV_for_each_atom_added": {"r²SCAN+rVV10": -0.7, "PBEsol": -0.73, "LDA": -0.8, "RPBE": -0.81, "the_methods_agree_in_sign": "yes", "PBEsol_on_a_finer_k-mesh": -0.69}}}, "polarised_upwards": {"outcome": "It stays polar, with 100% of the bulk's polarisation across its middle.", "between_the_outermost_cation_planes_A": 17.45, "barriers_at_the_bottom_and_top_eV": {"HSE06's edges on r²SCAN+rVV10's line-up": {"for_electrons": [3.59, 3.47], "for_holes": [2.07, 2.19]}, "r²SCAN+rVV10": {"for_electrons": [3.49, 3.37], "for_holes": [1.42, 1.54]}, "PBEsol": {"for_electrons": [2.99, 2.86], "for_holes": [1.22, 1.35]}, "LDA": {"for_electrons": [3.1, 2.94], "for_holes": [1.21, 1.37]}, "RPBE": {"for_electrons": [3.05, 2.93], "for_holes": [1.28, 1.39]}, "TASK": {"for_electrons": [4.4, 4.29], "for_holes": [1.6, 1.71]}, "PBEsol_on_a_finer_k-mesh": {"for_electrons": [2.99, 2.85], "for_holes": [1.22, 1.36]}}, "upward_field_in_the_film_MV_per_cm": {"r²SCAN+rVV10": -0.7, "PBEsol": -0.7, "LDA": -0.9, "RPBE": -0.6, "TASK": -0.7}, "r²SCAN+rVV10_in_the_middle": {"upward_polarisation_of_its_structure_at_no_field_uC_per_cm2": 135.0, "upward_displacement_field_uC_per_cm2": 134.7, "strain_across_the_film_percent": 0.1}, "r²SCAN+rVV10_cation_planes_from_the_bottom": {"height_A": [0.0, 2.49, 4.98, 7.46, 9.95, 12.44, 14.92, 17.45], "cations'_offset_above_their_layer's_anions_A": [0.51, 0.58, 0.59, 0.59, 0.59, 0.59, 0.59, 0.62], "that_offset_in_the_bulk_A": [0.59, 0.59, 0.59, 0.59, 0.59, 0.59, 0.59, 0.59], "states_at_the_Fermi_level_per_eV_and_cation": [0.0063, 0.0012, 0.00013, 2.3e-05, 5.7e-05, 0.0003, 0.0034, 0.0084], "cations'_mean_Bader_charge_e": [2.4, 2.4, 2.4, 2.4, 2.4, 2.4, 2.39, 2.35]}, "r²SCAN+rVV10_interfaces": {"bottom": {"outermost_cations_to_the_electrode's_first_plane_A": 2.64, "that_plane's_buckling_A": 0.33, "outermost_non-metals'_heights_beyond_those_cations_A": {"N": [0.5, 0.5, 0.53]}, "contacts_from_the_film_to_the_electrode": [{"pair": "N–Pt", "per_nm2": 12.0, "shortest_and_mean_A": [2.17, 2.17]}, {"pair": "Al–Pt", "per_nm2": 28.0, "shortest_and_mean_A": [2.77, 3.0]}], "Bader_charge_of_the_electrode's_nearer_half_e_per_nm2": 1.26, "outermost_non-metals'_mean_Bader_charges_e": {"N": -1.94}, "search": "PET-MAD relaxed 192 structures, and DFT tried 2. In J/m² over the chosen one they had 0.00, 0.04 in r²SCAN+rVV10, roughly, and 0.00, 0.05 on PET-MAD."}, "top": {"outermost_cations_to_the_electrode's_first_plane_A": 2.4, "that_plane's_buckling_A": 0.15, "outermost_non-metals'_heights_beyond_those_cations_A": {"H": [1.6], "N": [-0.63, -0.62, -0.62]}, "contacts_from_the_film_to_the_electrode": [{"pair": "H–Pt", "per_nm2": 12.0, "shortest_and_mean_A": [1.78, 1.79]}, {"pair": "Al–Pt", "per_nm2": 24.0, "shortest_and_mean_A": [2.58, 2.75]}], "Bader_charge_of_the_electrode's_nearer_half_e_per_nm2": -6.55, "outermost_non-metals'_mean_Bader_charges_e": {"H": -0.06, "N": -2.36}, "search": "PET-MAD relaxed 192 structures, and DFT tried 4. In J/m² over the chosen one they had 0.00, 0.03, 0.03, 0.13 in r²SCAN+rVV10, roughly, and 0.00, 0.04, 0.06, 0.13 on PET-MAD."}}, "r²SCAN+rVV10_structure": {"formula": "N24Al24H1Pt20", "cell_A": [[0.0, 5.371, 0.0], [-4.651, 2.685, 0.0], [1.184, -2.812, 32.224]], "atoms_x_y_z_A": "Pt -1.77 5.84 -5.17; Pt -4.15 4.48 -5.12; Pt -1.76 3.19 -4.99; Pt -4.06 7.19 -4.99; Pt -2.96 5.17 -2.88; Pt -0.75 1.09 -2.57; Pt -0.55 3.75 -2.55; Pt -2.99 2.60 -2.55; N -1.37 6.09 -0.53; N -2.97 3.32 -0.50; N -4.57 6.09 -0.50; Al -2.97 5.17 -0.11; Al -4.52 7.85 0.05; Al -1.42 2.48 0.05; N -2.97 5.17 1.84; N -4.52 7.85 1.94; N -1.42 2.48 1.94; Al -2.97 3.39 2.49; Al -4.51 6.06 2.49; Al -1.43 6.06 2.50; N -1.43 6.06 4.39; N -2.97 3.38 4.39; N -4.52 6.06 4.39; Al -4.52 7.85 4.97; Al -1.42 2.48 4.97; Al -2.97 5.17 4.99; N -4.52 7.85 6.87; N -1.42 2.48 6.87; N -2.97 5.16 6.88; Al -1.42 6.06 7.46; Al -2.97 3.37 7.46; Al -4.52 6.06 7.46; N -1.42 6.06 9.36; N -2.97 3.37 9.36; N -4.52 6.06 9.36; Al -4.52 7.85 9.95; Al -1.42 2.48 9.95; Al -2.97 5.16 9.95; N -4.51 7.85 11.85; N -1.41 2.48 11.85; N -2.96 5.16 11.85; Al -1.41 6.06 12.44; Al -2.96 3.37 12.44; Al -4.51 6.06 12.44; N -1.41 6.06 14.34; N -2.96 3.37 14.34; N -4.51 6.06 14.34; Al -4.51 7.85 14.92; Al -1.41 2.48 14.92; Al -2.96 5.16 14.92; N -4.51 7.86 16.82; N -2.98 5.16 16.82; N -1.40 2.47 16.83; Al -4.53 6.09 17.44; Al -1.43 6.03 17.45; Al -2.93 3.37 17.45; H -4.53 4.33 19.04; Pt -1.45 4.34 19.75; Pt -1.48 1.62 19.87; Pt -3.79 5.72 19.89; Pt -3.73 2.98 19.89; Pt -0.61 2.93 22.32; Pt -2.94 6.96 22.33; Pt -0.63 5.61 22.35; Pt -2.94 4.26 22.36; Pt -1.76 2.35 24.71; Pt -4.09 6.38 24.72; Pt -4.09 3.69 24.80; Pt -1.77 5.03 24.80"}}, "polarised_downwards": {"outcome": "It stays polar, with 100% of the bulk's polarisation across its middle.", "between_the_outermost_cation_planes_A": 17.45, "barriers_at_the_bottom_and_top_eV": {"HSE06's edges on r²SCAN+rVV10's line-up": {"for_electrons": [3.58, 3.45], "for_holes": [2.09, 2.23]}, "r²SCAN+rVV10": {"for_electrons": [3.49, 3.35], "for_holes": [1.44, 1.58]}, "PBEsol": {"for_electrons": [2.96, 2.88], "for_holes": [1.26, 1.35]}, "LDA": {"for_electrons": [3.05, 2.99], "for_holes": [1.28, 1.33]}, "RPBE": {"for_electrons": [3.03, 2.93], "for_holes": [1.31, 1.41]}, "TASK": {"for_electrons": [4.4, 4.24], "for_holes": [1.62, 1.78]}, "PBEsol_on_a_finer_k-mesh": {"for_electrons": [2.99, 2.9], "for_holes": [1.24, 1.33]}}, "upward_field_in_the_film_MV_per_cm": {"r²SCAN+rVV10": -0.8, "PBEsol": -0.5, "LDA": -0.3, "RPBE": -0.6, "TASK": -0.9}, "r²SCAN+rVV10_in_the_middle": {"upward_polarisation_of_its_structure_at_no_field_uC_per_cm2": -135.6, "upward_displacement_field_uC_per_cm2": -135.9, "strain_across_the_film_percent": 0.0}, "r²SCAN+rVV10_cation_planes_from_the_bottom": {"height_A": [0.0, 2.53, 5.01, 7.49, 9.98, 12.46, 14.95, 17.45], "cations'_offset_above_their_layer's_anions_A": [-0.63, -0.59, -0.59, -0.59, -0.59, -0.59, -0.59, -0.52], "that_offset_in_the_bulk_A": [-0.59, -0.59, -0.59, -0.59, -0.59, -0.59, -0.59, -0.59], "states_at_the_Fermi_level_per_eV_and_cation": [0.0095, 0.0046, 0.00054, 9.6e-05, 2.4e-05, 7.7e-05, 0.00074, 0.0044], "cations'_mean_Bader_charge_e": [2.35, 2.4, 2.4, 2.4, 2.4, 2.4, 2.4, 2.4]}, "r²SCAN+rVV10_interfaces": {"bottom": {"outermost_cations_to_the_electrode's_first_plane_A": 2.35, "that_plane's_buckling_A": 0.13, "outermost_non-metals'_heights_beyond_those_cations_A": {"N": [-0.64, -0.63, -0.62]}, "contacts_from_the_film_to_the_electrode": [{"pair": "Al–Pt", "per_nm2": 28.0, "shortest_and_mean_A": [2.48, 2.73]}], "Bader_charge_of_the_electrode's_nearer_half_e_per_nm2": -6.93, "outermost_non-metals'_mean_Bader_charges_e": {"N": -2.35}, "search": "PET-MAD relaxed 192 structures, and DFT tried 2. In J/m² over the chosen one they had 0.00, 0.01 in r²SCAN+rVV10, roughly, and 0.00, 0.01 on PET-MAD."}, "top": {"outermost_cations_to_the_electrode's_first_plane_A": 2.97, "that_plane's_buckling_A": 0.63, "outermost_non-metals'_heights_beyond_those_cations_A": {"H": [1.42], "N": [0.38, 0.58, 0.58]}, "contacts_from_the_film_to_the_electrode": [{"pair": "N–Pt", "per_nm2": 8.0, "shortest_and_mean_A": [2.16, 2.17]}, {"pair": "Al–Pt", "per_nm2": 8.0, "shortest_and_mean_A": [2.98, 2.98]}], "bonds_between_non-metals": [{"pair": "N–H", "per_nm2": 4.0, "shortest_and_mean_A": [1.04, 1.04]}], "Bader_charge_of_the_electrode's_nearer_half_e_per_nm2": 0.52, "outermost_non-metals'_mean_Bader_charges_e": {"H": 0.4, "N": -2.01}, "search": "PET-MAD relaxed 192 structures, and DFT tried 2. In J/m² over the chosen one they had 0.00, 0.15 in r²SCAN+rVV10, roughly, and 0.00, 0.15 on PET-MAD."}}, "r²SCAN+rVV10_structure": {"formula": "N24Al24H1Pt20", "cell_A": [[0.0, 5.371, 0.0], [-4.651, 2.685, 0.0], [3.037, -0.01, 32.495]], "atoms_x_y_z_A": "Pt -3.62 2.67 -7.38; Pt -1.30 4.01 -7.37; Pt -3.63 5.36 -7.10; Pt -1.30 1.32 -7.09; Pt -2.48 3.41 -4.90; Pt -0.15 4.76 -4.89; Pt -2.49 6.10 -4.76; Pt -0.16 2.07 -4.74; Pt -1.62 4.64 -2.43; Pt -3.97 6.00 -2.32; Pt -3.93 3.30 -2.32; Pt -1.62 1.95 -2.31; Al -3.32 1.99 -0.02; Al -0.22 1.97 -0.02; Al -1.76 4.67 0.04; N -3.32 5.57 0.62; N -1.77 2.88 0.63; N -0.22 0.19 0.64; Al -3.32 5.57 2.52; Al -0.21 0.20 2.53; Al -1.77 2.87 2.53; N -1.77 4.67 3.11; N -3.32 1.98 3.12; N -0.22 1.98 3.12; Al -3.32 1.98 5.01; Al -1.77 4.67 5.01; Al -0.22 1.98 5.01; N -0.22 0.19 5.60; N -3.32 5.56 5.60; N -1.77 2.88 5.60; Al -0.22 0.19 7.49; Al -3.32 5.56 7.49; Al -1.77 2.88 7.49; N -3.32 1.98 8.08; N -1.77 4.67 8.08; N -0.22 1.99 8.08; Al -3.32 1.98 9.98; Al -1.77 4.67 9.98; Al -0.22 1.99 9.98; N -0.22 0.19 10.56; N -3.32 5.56 10.57; N -1.77 2.88 10.57; Al -0.22 0.20 12.46; Al -3.32 5.57 12.47; Al -1.77 2.88 12.47; N -3.33 1.99 13.05; N -0.22 1.98 13.05; N -1.77 4.67 13.07; Al -3.33 1.99 14.94; Al -0.22 1.98 14.94; Al -1.77 4.68 14.97; N -3.34 5.57 15.52; N -1.78 2.87 15.52; N -0.21 0.20 15.58; Al -3.36 5.58 17.42; Al -1.78 2.84 17.42; Al -0.19 0.21 17.51; N -1.79 4.66 17.83; N -3.30 1.95 18.03; N -0.24 2.02 18.03; H -1.83 4.64 18.87; Pt -0.53 2.56 20.11; Pt -2.97 6.80 20.11; Pt -0.61 5.34 20.71; Pt -2.90 4.03 20.73; Pt -4.09 6.02 22.57; Pt -1.76 1.99 22.59; Pt -1.76 4.68 23.09; Pt -4.08 3.34 23.09"}}, "notes_on_the_results": {"doubts": ["With the film polarised upwards, the bottom electrode's planes 1 and 2, counted from the film, slid over the next by up to 0.8 Å, out of its crystal's stacking.", "With the film polarised upwards, the top electrode's plane 2, counted from the film, slid over the next by 0.7 Å, out of its crystal's stacking.", "With the film polarised downwards, the bottom electrode's plane 2, counted from the film, slid over the next by 0.7 Å, out of its crystal's stacking.", "With the film polarised downwards, the top electrode's planes 1 and 2, counted from the film, slid over the next by up to 0.8 Å, out of its crystal's stacking.", "In the capacitor that it's compared with, the bottom electrode's planes 1 and 2, counted from the film, slid over the next by up to 0.8 Å, out of its crystal's stacking.", "In the capacitor that it's compared with, the top electrode's plane 2, counted from the film, slid over the next by 0.7 Å, out of its crystal's stacking."]}, "run_times": ["r²SCAN+rVV10 relaxation of the film's bulk crystal in VASP (4 atoms): 126 s on 32 vCPUs (AMD EPYC).", "r²SCAN+rVV10, PBEsol, LDA, RPBE, TASK band edges of the film's bulk crystal in VASP (4 atoms): 22 s on 32 vCPUs (AMD EPYC).", "HSE06 band edges of the film's bulk crystal in VASP (4 atoms): 49 s on 32 vCPUs (AMD EPYC).", "r²SCAN+rVV10 Berry phases and PBEsol optical permittivity of the film's bulk crystal in VASP (4 atoms): 206 s on 32 vCPUs (Intel Xeon).", "r²SCAN+rVV10 relaxation of an electrode's bulk crystal in VASP (4 atoms): 309 s on 16 vCPUs (AMD EPYC).", "r²SCAN+rVV10 relaxation and single points of a molecule in VASP (2 atoms): 117 s on 16 vCPUs (AMD EPYC).", "search for an interface's structure with the learned potential PET-MAD, 4 runs (44 to 45 atoms): 213 to 323 s each on 32 vCPUs (AMD EPYC, Intel Xeon).", "first relaxation of a capacitor with the learned potential PET-MAD, 12 runs (56 to 69 atoms): 11 to 21 s each on 8 vCPUs (AMD EPYC, Intel Xeon).", "r²SCAN+rVV10 relaxation of a capacitor in VASP, with steps from PET-MAD, 12 runs (56 to 69 atoms): 499 to 1,709 s each on 32 vCPUs (AMD EPYC, Intel Xeon).", "r²SCAN+rVV10 single point of a capacitor in VASP, with Bader charges by critic2, 3 runs (68 to 69 atoms): 251 to 316 s each on 32 vCPUs (AMD EPYC).", "PBEsol, LDA, RPBE single points of a capacitor in VASP, 3 runs (68 to 69 atoms): 234 to 273 s each on 32 vCPUs (AMD EPYC, Intel Xeon).", "PBEsol single point of a capacitor in VASP, 3 runs (68 to 69 atoms): 217 to 317 s each on 32 vCPUs (AMD EPYC, Intel Xeon).", "r²SCAN+rVV10 single point of a capacitor with spin in VASP, 3 runs (68 to 69 atoms): 536 to 631 s each on 32 vCPUs (AMD EPYC).", "TASK single point of a capacitor in VASP, 3 runs (68 to 69 atoms): 202 to 325 s each on 32 vCPUs (AMD EPYC).", "r²SCAN+rVV10 band edges and Berry phase of a crystal that repeats the film's middle in VASP, 3 runs (4 atoms): 50 to 57 s each on 32 vCPUs (AMD EPYC)."]}